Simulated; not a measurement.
{"film": "amorphous Ga₂O₃", "defect": "one N in place of an O", "series": "N atoms in place of O in amorphous Ga₂O₃, from site to site", "method": "Plane-wave PAW DFT in our DFT code, at the one k-point (¼, ¼, ¼) and at the film's own fixed lattice. r²SCAN found the structures, with the middle of a smooth cutoff at 330 eV in the searches and then at 540 eV. HSE06, DD-PBE0 and HISS are single points at those structures, at 510 eV. DD-PBE0 has 1/ε∞ = 0.307 of exact exchange, by the film's calculated ε∞, and HISS is a double range-separated hybrid. An even number of electrons was relaxed without spin, and then tested for a lower magnetic state in r²SCAN, but not in the hybrids. \"HSE06, relaxed\" is no single point, but has each structure converged again in HSE06. At each charge DFT relaxed starting structures about the site. Where a first round of those gave a form of the wanted sort, with an even number of electrons, a learned potential proposed more. The lowest form of that sort was taken, which needn't be the lowest in the cell. Where hops were searched, it then settled, step by step, into any lower minimum that it reaches with its charge kept, either over less than 0.2 eV or, if that minimum is no hop away, by a way no higher than its lowest hop. The film wasn't annealed about it. At −1 it's the ion N³⁻ at the chosen O's site, or within 2.5 Å of it. At 0 that N has one hole, and at +1 it's bonded to a neighbouring O, wherever the two then lie. A lone N with two holes, or one that is bonded to several O, wasn't searched. A single hole counts as trapped if two atoms have at least 0.45 of its spin in r²SCAN, by Hirshfeld's moments. r²SCAN tends to spread a hole, and to distort the film too little about it. It may find none where a hybrid would, and the hybrids' single points may bind one too weakly. That, or a missed form, would make the correlation energy U too low. A formation energy has the Fermi level at the same method's conduction edge, counts N from ½N₂ and O from ½O₂ at rest, and has Kumagai and Oba's correction for a charge's images. A level (q/q′) is the Fermi level at which those charges' lowest forms tie. Unless they say otherwise, levels are counted from the same method's conduction edge in the perfect cell, with its atoms at rest, so a positive one is in the band. The valence edge is that cell's highest filled level, and a level under it means that the holes would rather be in the band. Two charges' forms may lie at different places, and what is calculated from both then includes the energy of that move. The edges are from a 2×2×2 mesh through Γ. Electrons that spread over more than a quarter of the atoms are the band's, and give no value. Atoms' charges and spins, lengths and harmonic wavenumbers are r²SCAN's, the last with all but the defect's own atoms held. A free energy adds the ideal gases, those atoms' modes and an O₂'s spin states, less the chosen O's three modes for each O of the film that those atoms include or replace, and no other change in the film's vibrations or edges. To see whether the glass itself had relaxed, each of r²SCAN's forms was undone and relaxed, which can miss a gain. A form one hop away wasn't, and may include one. It's the end of a hop that was recorded, and others may end lower. In, Ga and Zn count as bonded to O, F or N within 2.65, 2.35 and 2.5 Å, and to Cl within 0.35 more. Two anions are bonded within 2.1 Å, or 2.3 with Cl. A metal's count of O leaves out an added O₂. Its bond to O is broken or made if it passes that length by 0.15 Å on both sides. Coordinates are in Å from the middle of the defect's anions, or from the O that has most of a lone hole, as are a form's distances to the chosen site and to other forms. The film's change leaves out any atom that is added or taken out, with its bonds.", "film's_making": "The film is modelled by 8 cubic, periodic and stoichiometric cells of 180 atoms, with no surface and no hydrogen of their own. A learned potential cooled each from a melt, at 10 K/ps from 1,900 to 700 K, at no pressure. r²SCAN relaxed the cells to zero pressure, though a cube keeps a shear stress of about 1 GPa, and aged them: it put a vacancy (neutral, and +2) or a proton at each O, or a hydride beside each metal atom, relaxed, undid that and relaxed again, and kept any form that was over 0.04 eV lower with no O–O or metal–metal bond. A wider search can still find lower ones. A sputtered or ALD film isn't made so, and its structure may differ.", "known_errors": "At 30 sites of ten such defects in three compositions, r²SCAN's search was repeated with up to twice the starts and other random shakes. Of their 55 forms, 51 kept their energy within 0.05 eV. The other four differed by 0.3 to 0.5 eV (20 to 35% of r²SCAN's mean gap), two each way, so a search can miss a lower form. In cells four times as large, relaxed again in r²SCAN at the lower cutoff and with no new search, 55 formation energies moved by 0.13 eV, and 39 levels by 0.12 (root mean squares; both about 9% of that gap). Those of charged added O, of two holes and of two trapped electrons moved by up to 0.5. At the same structures, 16 r²SCAN levels differed in VASP by 0.04 eV, and 47 formation energies by 0.08 (root mean squares; 3 and 6% of that gap). From each method's conduction edge, 27 two-electron levels of added O, and of N, F or Cl in an O's place, lay on average 0.60 eV higher in r²SCAN than in the RPA with G₀W₀'s edge, and 0.42 higher in HSE06 (20 and 14% of G₀W₀'s gap). DD-PBE0's and HISS's differed from the RPA's by 2 and 4% of it (root mean squares).", "lab_check": "No energy or level of this defect in an amorphous film was compared with a measurement, so those and their trends with composition are unchecked. In crystals, the enthalpies of making Zn₃N₂, GaN and InN from their metals' oxides and N₂, with O₂ given off, were compared with measured ones, at 298 K and with r²SCAN's harmonic modes. HSE06's were 8% too low (0.39 eV for each N; a root mean square), which misses our bar of 0.2 eV, DD-PBE0's 8%, r²SCAN's 6% and HISS's 3%. HSE06's changes between metals were off by 22% of the measured changes, within our bar of 50%. In crystalline ZnO, the (0/−1) level's depth under the conduction edge was compared with a measured optical threshold. HSE06's was 45% too shallow (0.95 eV), which misses our bar of 0.3 eV, r²SCAN's 72%, DD-PBE0's 30% and HISS's 27%, though a threshold can overstate a level's depth. There HSE06 puts most of the neutral form's hole on N, as is observed. The level's change between oxides is unchecked. HSE06's gap of amorphous InGaZnO₄ is 21% under measured ones, and DD-PBE0's and HISS's are 8 to 9% over.", "cell": {"atoms": "Ga72 O108", "side_Å": 12.91, "film's_density_g/cm³": 5.26}, "site": "cell 6, site 112 (Ga3), an O that was chosen at random, apart from its cell's others", "that_O_in_the_perfect_film": {"its_metals_(and_how_many_O_each_has)": "Ga at 1.83 Å (4 O), Ga at 1.90 Å (5 O), Ga at 1.93 Å (5 O)", "Bader_charge_e": -1.33, "electron's_potential_energy_over_the_mean_at_O_eV": -0.13, "atoms_within_3.5_Å_of_it_xyz": "O 0.00 0.00 0.00; Ga -0.48 1.27 1.23; Ga -0.93 -0.94 -1.37; Ga 1.49 -1.24 -0.03; O 0.60 -2.17 -1.36; O -0.02 -0.09 -2.84; O 1.93 -1.11 1.78; O -2.49 0.08 -1.59; O 2.68 -0.38 -1.21; O -2.32 1.49 1.13; O 0.81 1.27 2.57; O -1.14 -0.91 2.60; Ga -3.26 0.43 0.01; Ga 1.83 -0.13 -2.84; O -1.91 -2.59 -1.13; O -0.47 3.19 1.15; Ga 2.53 0.60 2.30"}, "cell's_gap_eV": {"r²SCAN": 2.29, "HSE06": 3.44, "DD-PBE0": 4.73, "HISS": 4.48, "HSE06, relaxed": 3.45}, "calculated_static_permittivity_in_the_correction": 11.1, "charges": [{"charge": "+1", "starting_structures": "33", "it_is": "N bonded to an O", "bonds": ["O–N at 1.500 Å"], "its_anions": [{"atom": "O", "its_metals_(and_how_many_O_each_has)": "Ga at 1.87 Å (4 O)", "Bader_charge_e": -0.83}, {"atom": "N", "its_metals_(and_how_many_O_each_has)": "Ga at 1.92 Å (3 O), Ga at 1.98 Å (4 O), Ga at 2.00 Å (4 O)", "Bader_charge_e": -0.94}], "from_the_chosen_site_Å": 1.42, "film's_change": {"furthest_move": "Ga by 0.99 Å", "move_over_0.5_Å": "1 Ga and 1 O", "bonds_broken": "4 Ga–O", "bonds_made": "2 Ga–O"}, "atoms_within_3.5_Å_xyz": "O -0.28 -0.30 0.63; N 0.28 0.30 -0.63; Ga 0.08 2.10 0.02; Ga 0.74 -1.37 1.77; Ga 1.97 -0.64 -1.13; Ga -0.53 -0.32 -2.34; O 2.59 -0.43 0.66; O 1.32 2.03 1.41; O -1.80 2.26 0.00; O -2.89 -0.61 -0.34; O 1.06 -1.48 -2.54; Ga -2.76 1.11 -1.01; O -1.47 -1.97 -2.26; O 1.50 -2.86 0.99; O -2.06 0.74 -2.64", "its_own_atoms'_wavenumbers_cm⁻¹": [825, 687, 598, 483, 302, 209], "formation_energy_eV": {"r²SCAN": 6.13, "HSE06": 6.28, "DD-PBE0": 6.87, "HISS": 6.87, "HSE06, relaxed": 6.34}, "of_which_the_images'_correction_in_r²SCAN_eV": 0.1, "to_add_for_a_free_energy_eV": {"against": "1 bar of N₂ and 0.2 bar of O₂"}}, {"charge": "0", "starting_structures": "6, of which 1 shared their charge with a band, or had no bond to hold it", "its_anions": [{"atom": "N", "its_metals_(and_how_many_O_each_has)": "Ga at 1.88 Å (3 O), Ga at 1.93 Å (4 O), Ga at 1.96 Å (4 O)", "Bader_charge_e": -1.18, "spin": 0.78}], "atoms_with_at_least_0.1_of_the_hole's_spin": [{"atom": "N", "its_metals_(and_how_many_O_each_has)": "Ga at 1.88 Å (3 O), Ga at 1.93 Å (4 O), Ga at 1.96 Å (4 O)", "Bader_charge_e": -1.18, "spin": 0.78, "is_the_defect's_own_atom": true}], "from_the_chosen_site_Å": 0.06, "film's_change": {"furthest_move": "O by 0.08 Å"}, "atoms_within_3.5_Å_xyz": "N 0.00 0.00 0.00; Ga -0.46 1.37 1.20; Ga -0.94 -0.96 -1.39; Ga 1.52 -1.24 -0.08; O 0.64 -2.20 -1.41; O 0.01 -0.06 -2.82; O 1.94 -1.11 1.76; O -1.09 -0.90 2.48; O 0.82 1.33 2.55; O -2.50 0.07 -1.66; O -2.33 1.56 1.09; O 2.72 -0.38 -1.27; Ga -3.23 0.48 -0.05; O -1.89 -2.60 -1.18; Ga 1.86 -0.11 -2.89; Ga 2.53 0.61 2.26; O -0.47 3.25 1.14", "formation_energy_eV": {"r²SCAN": 4.48, "HSE06": 4.57, "DD-PBE0": 4.58, "HISS": 4.65, "HSE06, relaxed": 4.59}}, {"charge": "−1", "starting_structures": "22", "it_is": "a nitride ion", "its_anions": [{"atom": "N", "its_metals_(and_how_many_O_each_has)": "Ga at 1.81 Å (3 O), Ga at 1.83 Å (4 O), Ga at 1.85 Å (4 O)", "Bader_charge_e": -1.64}], "from_the_chosen_site_Å": 0.04, "film's_change": {"furthest_move": "Ga by 0.32 Å", "bonds_made": "1 Ga–O"}, "atoms_within_3.5_Å_xyz": "N 0.00 0.00 0.00; Ga -0.45 1.31 1.16; Ga -0.98 -0.85 -1.29; Ga 1.44 -1.16 0.02; O 0.81 -2.35 -1.34; O -0.06 -0.17 -2.86; O 1.87 -1.10 1.90; O 2.73 -0.39 -1.21; O 0.79 1.35 2.59; O -2.57 0.10 -1.60; O -2.34 1.56 1.15; O -1.19 -0.88 2.74; Ga -3.26 0.50 0.03; Ga 1.81 -0.13 -2.80; O -1.87 -2.53 -1.15; Ga 2.48 0.63 2.33; O -0.49 3.24 1.16", "its_own_atoms'_wavenumbers_cm⁻¹": [884, 692, 250], "highest_filled_Kohn–Sham_level,_where_it's_over_the_valence_edge_and_lies_at_the_defect,_from_the_conduction_edge_eV": {"r²SCAN": -1.16, "HSE06": -2.15, "DD-PBE0": -3.38, "HISS": -3.04, "HSE06, relaxed": -2.19}, "formation_energy_eV": {"r²SCAN": 3.46, "HSE06": 3.2, "DD-PBE0": 2.7, "HISS": 2.95, "HSE06, relaxed": 3.18}, "of_which_the_images'_correction_in_r²SCAN_eV": 0.14, "to_add_for_a_free_energy_eV": {"against": "1 bar of N₂ and 0.2 bar of O₂", "100 °C": -0.05}}], "between_the_charges'_forms_in_r²SCAN_Å": {"+1 and 0": 1.4, "+1 and −1": 1.4, "0 and −1": 0.1}, "levels_from_the_conduction_edge_eV": {"(+1/−1)": {"r²SCAN": -1.34, "HSE06": -1.54, "DD-PBE0": -2.09, "HISS": -1.96, "HSE06, relaxed": -1.58}, "(+1/0)": {"r²SCAN": -1.65, "HSE06": -1.71, "DD-PBE0": -2.28, "HISS": -2.21, "HSE06, relaxed": -1.75}, "(0/−1)": {"r²SCAN": -1.02, "HSE06": -1.38, "DD-PBE0": -1.89, "HISS": -1.7, "HSE06, relaxed": -1.41}}, "those_levels_over_the_valence_edge_eV": {"(+1/−1)": {"r²SCAN": 0.96, "HSE06": 1.89, "DD-PBE0": 2.65, "HISS": 2.52, "HSE06, relaxed": 1.87}, "(+1/0)": {"r²SCAN": 0.65, "HSE06": 1.73, "DD-PBE0": 2.45, "HISS": 2.27, "HSE06, relaxed": 1.7}, "(0/−1)": {"r²SCAN": 1.27, "HSE06": 2.06, "DD-PBE0": 2.84, "HISS": 2.78, "HSE06, relaxed": 2.04}}, "correlation_energy_U,_the_second_electron's_level_less_the_first's_eV": {"r²SCAN": 0.63, "HSE06": 0.33, "DD-PBE0": 0.4, "HISS": 0.51, "HSE06, relaxed": 0.33}, "stablest_of_these_charges_at_the_conduction_edge,_before_any_hop": {"r²SCAN": "−1", "HSE06": "−1", "DD-PBE0": "−1", "HISS": "−1", "HSE06, relaxed": "−1"}, "those_methods_agree_on_it": true, "formation_energy_of_this_site's_bare_vacancy,_before_any_settling_elsewhere,_by_charge_eV": {"+2": {"r²SCAN": 5.91, "HSE06": 6.19, "DD-PBE0": 7.34, "HISS": 7.22, "HSE06, relaxed": 6.36}, "0": {"r²SCAN": 4.4, "HSE06": 4.18, "DD-PBE0": 4.26, "HISS": 4.45, "HSE06, relaxed": 4.21}}, "energy_of_filling_it_from_½N₂,_with_electrons_at_the_conduction_edge_eV": {"from charge 0 to −1": {"r²SCAN": -0.94, "HSE06": -0.98, "DD-PBE0": -1.57, "HISS": -1.49, "HSE06, relaxed": -1.03}, "from charge +2 to −1": {"r²SCAN": -2.45, "HSE06": -3.0, "DD-PBE0": -4.64, "HISS": -4.27, "HSE06, relaxed": -3.18}}, "note_on_the_runs": "A run of rough relaxations has up to four, with the time of all and the steps of the longest.", "run_times": ["rough r²SCAN relaxations of a search, in our DFT code, 24 runs (180 atoms): 80 to 2,456 s each on 4 vCPUs (AMD EPYC, Intel Xeon).", "relaxations with a learned potential, and not DFT, 2 runs (180 atoms): 6 to 7 s each on one shared H100.", "r²SCAN relaxation and single point, in our DFT code, 4 runs (180 atoms): 208 to 790 s each on 8 vCPUs (AMD EPYC, Intel Xeon).", "single points in HSE06, DD-PBE0, HISS, with the search for lower states, in our DFT code, 3 runs (180 atoms): 49 to 102 s each on one H100.", "HSE06 relaxation and single point, in our DFT code, 3 runs (180 atoms): 21 to 47 s each on one H100.", "r²SCAN force constants by finite differences, in our DFT code, 3 runs (180 atoms): 187 to 1,215 s each on 8 vCPUs (AMD EPYC, Intel Xeon).", "the molecule N₂ in each method, with its modes, in our DFT code (2 atoms): 323 s on 8 vCPUs (Intel Xeon).", "the molecule O₂ in each method, in our DFT code (2 atoms): 46 s on one H200.", "rough r²SCAN relaxations of a search, in our DFT code (180 atoms): 62 s on 8 vCPUs (AMD EPYC).", "single points in HSE06, DD-PBE0, HISS, with the search for lower states, in our DFT code (180 atoms): 54 s on one H200.", "HSE06 relaxation and single point, in our DFT code (180 atoms): 27 s on one H200.", "single points in r²SCAN, HSE06, DD-PBE0, HISS, with the search for lower states, in our DFT code (180 atoms): 147 s on one H200.", "single points in HSE06, with the search for lower states, in our DFT code (180 atoms): 38 s on one H200."]}